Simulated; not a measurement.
{"formula": "K2MnSe2", "space_group": "Ibam", "property": "magnetocrystalline anisotropy and orbital moments", "method": {"name": "r²SCAN with spin–orbit coupling, in the projected form, by second variation", "program": "dft", "known_error": "On insulators with first-row d³ or high-spin d⁵ ions in our tests, it missed the measured anisotropy by up to 0.35 meV per magnetic atom. On eight of those in the DFT code, second variation missed by up to 0.13 meV, which was half of that crystal's measured value, and gave the wrong sign for one with a tiny anisotropy. r²SCAN has no unique form for spins that can tilt. On 60 random magnets with small cells, in the DFT code but with older PAW data and coarser k-meshes, the spin–orbit part in its multicollinear form, which we trust less, differed from the projected form's by a median of 21%, and had the other sign for 6. In the projected form, second variation came within 10% of self-consistent runs for 56 of the 58 of those that had both."}, "notes": ["These values belong to the calculated collinear order, which may well not be the real one, and another order would have others.", "The anisotropy is for 0 K, and includes the dipolar energy. We haven't tested the orbital moments against measurements.", "The remaining notes are on the crystal's structure and ground state.", "Without a U, the gap in r²SCAN+rVV10 of a compound with moments on an open d shell can be several times too narrow.", "r²SCAN+rVV10 can choose the wrong magnetic order, or give one to a crystal that really has none."], "caution": "Some of these results are doubtful; see the notes after them.", "values": {"anisotropy_constant_MJ_per_m3": 0.0035, "anisotropy_energy_meV_per_magnetic_atom": 0.0032, "hard_axis": "c", "direction_is_clear_of_the_known_error": false, "orbital_moments_μB": {"spins along b": {"Mn": 0.017}, "spins along a": {"Mn": 0.017}}}, "structure": {"cell": {"a": 7.065, "b": 13.13, "c": 6.327}, "sites": [["K", "8j", 0.1634, 0.3543, 0], ["Mn", "4a", 0, 0, 0.25], ["Se", "8j", 0.1981, 0.1061, 0]], "relaxed_in": "r²SCAN+rVV10", "starting_structure": "a measured one from the Crystallography Open Database"}, "ground_state": {"method": "r²SCAN+rVV10", "program": "dft", "energy_above_hull_meV_per_atom": 0, "magnetic_order": "antiferromagnetic"}, "notes_on_the_results": {"notes": ["In the calculated order, spins are opposed in all of the Mn–Mn pairs at 3.16 Å. The real crystal's pattern can be another.", "Spin–orbit coupling is added to the collinear state by second variation. In r²SCAN the spin moments within atomic spheres are Mn ±4.17 μB. Without spin–orbit coupling, and on a rough k-mesh, the gap is about 2.7 eV.", "The easiest direction comes out as b. Spins along a cost 0.0032 meV per magnetic atom more, and along c, the hardest, 0.1686. The barrier between the first two is K = 0.0035 MJ/m³. K is less than semilocal functionals usually miss by in an insulator, so which direction is easier isn't settled.", "In meV per magnetic atom, the energy along a less that along b is made of +0.0044 from spin–orbit coupling in second variation and −0.0012 from the dipolar fields between the atoms (without a sample's shape). Half the change in each element's spin–orbit energy is K −0.0003, Mn +0.0045, Se +0.0000. That splits what two elements cause together equally between them, and would add up to the first part if second order were exact.", "Orbital moments are means over a site's atoms, projected on orthogonalised (Löwdin) atomic orbitals, in second variation, and positive where parallel to the atom's spin.", "The dipolar part is summed over the spin density of the run without spin–orbit coupling. It leaves out each atom's field on itself, taking an atom to be all the points that lie nearest to it. With touching spheres as the atoms, it would be −0.0010 meV per magnetic atom, in place of −0.0012.", "In its projected form, r²SCAN sees the spin density only along the direction that is being tested, so a tilt of the spins away from that direction has no exchange field.", "The finest k-mesh has 256 points, with a smearing of 0.05 eV. The directions are compared by their free energies at that smearing. The PAW data and the cutoff, of 528 eV, are the defaults of the DFT code."]}, "run_times": {"this_property": ["r²SCAN single point (10 atoms, 32 k-points, spin-polarised): 21 s on 4 vCPUs (Intel Xeon).", "NumPy and SciPy, dipolar sum over the spin density: 11 s on 4 vCPUs (Intel Xeon).", "r²SCAN single point with force-theorem magnetic anisotropy, continued from the converged state, 2 runs (10 atoms, 32 k-points, spin-polarised): 52 s and 2.1 min (256-point k-mesh for the non-self-consistent bands) on 4 vCPUs (Intel Xeon).", "Together these used 14 vCPU-minutes."]}}